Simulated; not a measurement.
{"formula": "Sc5RhPt4", "space_group": "P4/mmm", "property": "plasma frequency and Fermi velocity", "method": {"name": "r²SCAN", "program": "The DFT code and BoltzTraP2 26.3.1", "known_error": "In our tests on 28 metals, its plasma frequencies missed the measured ones by 13% in the median and were mostly too high, most of all in the magnets Fe and FeSn, at 1.7 and 2.6 times the measured."}, "notes": ["BoltzTraP2 interpolated the bands from 5046 irreducible k-points. The sums over the Fermi surface are at 300 K, without spin–orbit coupling. The plasma frequency is Drude's, unscreened. All electrons are taken to have one mean free path λ, which isn't calculated. Correlations that make electrons heavier are left out."], "structure": {"cell": {"a": 3.265, "c": 16.403}, "sites": [["Sc", "1a", 0, 0, 0], ["Sc", "2g", 0, 0, 0.2023], ["Sc", "2g", 0, 0, 0.4027], ["Rh", "1d", 0.5, 0.5, 0.5], ["Pt", "2h", 0.5, 0.5, 0.1018], ["Pt", "2h", 0.5, 0.5, 0.3031]], "relaxed_in": "r²SCAN", "starting_structure": "a calculated one from the Alexandria database"}, "values": {"plasma_frequency_eV": 6.19, "rms_fermi_velocity_1e5_m_per_s": 7.06, "resistivity_times_mean_free_path_1e-16_ohm_m2": 9.59, "lowest_plasma_frequency_eV": 5.62, "highest_plasma_frequency_eV": 6.45, "resistivity_times_mean_free_path_along_best_axis_1e-16_ohm_m2": 8.8, "resistivity_times_mean_free_path_along_worst_axis_1e-16_ohm_m2": 11.7}, "ground_state": {"method": "r²SCAN", "program": "dft", "energy_above_hull_meV_per_atom": 16, "magnetic_order": "none"}, "notes_on_the_results": {"notes": ["The plasma frequency is 6.45 eV in the ab plane and 5.62 along c, with a root mean square of 6.19. On their own k-mesh, these sums have 0.51 states per eV and atom at the Fermi level.", "The resistivity times λ is 8.80 × 10⁻¹⁶ Ω m² in the ab plane and 11.7 along c, with a harmonic mean of 9.59."]}, "run_times": {"this_property": ["r²SCAN single point with band energies (10 atoms, 288 k-points, bands at 56 k-points): 22 s on 4 vCPUs (AMD EPYC).", "r²SCAN single point with band energies, 15 runs (10 atoms, 288 k-points): from 11 s (bands at 128 k-points) to 30 s (bands at 1,009 k-points) on 16 vCPUs (AMD EPYC), summing to 5.4 min.", "BoltzTraP2, band interpolation and Boltzmann transport, 5 runs (10 atoms, 10 bands): from 19 s (304 irreducible k-points) to 55 s (1,890 irreducible k-points) on 4 vCPUs (Intel Xeon), summing to 2.5 min.", "BoltzTraP2, band interpolation and Boltzmann transport (10 atoms, 10 bands, 5,046 irreducible k-points): 2.8 min on 32 vCPUs (AMD EPYC).", "Together these used 3.1 vCPU-hours."]}}